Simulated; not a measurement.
{"formula": "Ca4GeN4", "space_group": "P2_1/c", "property": "point defect", "of": {"defect": "Ca vacancy", "site": ["Ca", "4e", 0.3533, 0.656, 0.2303]}, "method": {"name": "HSE06 supercell at one k-point, with the atoms held where r²SCAN left them after a search in PBEsol, and corrected for its size", "program": "VASP 6.6.1, with our DFT code for the band gap and the permittivities, and pydefect 0.10.1 for the correction", "known_error": "This sort of defect wasn't checked systematically, but donors' levels deeper than 0.1 eV were 0.3 eV from measured ones on average, and anion vacancies' 0.5 eV; it binds localised holes less deeply than our study in r²SCAN, by up to 2 eV in the widest gaps."}, "notes": ["At a charge of 0 or above, the vacancy's holes can bond the anions around it in many ways. So further starting structures brought those anions together, or moved one towards the empty site. The most promising new structures, if any, were also relaxed in r²SCAN, and count where it finds them clearly lower. A still lower one isn't ruled out.", "Only the nearest neighbours are listed, so longer bonds may be left out.", "The remaining notes are on the crystal's structure and ground state.", "The gap in r²SCAN is typically 20 to 30% too narrow, by our tests."], "caution": "Some of these results are doubtful; see the notes after them.", "values": {"host_band_gap_eV": 2.46, "stable_charges": null, "transition_levels": [{"charges": "+3/+2", "above_valence_band_eV": null, "below_conduction_band_eV": null}, {"charges": "+2/+1", "above_valence_band_eV": 0.89, "below_conduction_band_eV": 1.57}, {"charges": "+1/-1", "above_valence_band_eV": null, "below_conduction_band_eV": null}, {"charges": "-1/-2", "above_valence_band_eV": 1.09, "below_conduction_band_eV": 1.37}]}, "structure": {"cell": {"a": 9.232, "b": 6.027, "c": 11.107, "beta": 116.35}, "sites": [["Ca", "4e", 0.0476, 0.0766, 0.3793], ["Ca", "4e", 0.155, 0.0837, 0.1547], ["Ca", "4e", 0.3533, 0.656, 0.2303], ["Ca", "4e", 0.4222, 0.2443, 0.4557], ["Ge", "4e", 0.2304, 0.6405, 0.4473], ["N", "4e", 0.0884, 0.7466, 0.5144], ["N", "4e", 0.1643, 0.0846, 0.8135], ["N", "4e", 0.3024, 0.612, 0.8839], ["N", "4e", 0.4036, 0.5188, 0.6096]], "relaxed_in": "r²SCAN", "starting_structure": "a measured one from the Crystallography Open Database"}, "ground_state": {"method": "r²SCAN", "program": "our DFT code", "energy_above_hull_meV_per_atom": 0, "magnetic_order": "none"}, "notes_on_the_results": {"notes": ["Charges from +4 to −2 were calculated, in a supercell of 72 atoms whose images lie 11.0 Å apart. There, at one mean-value k-point, away from Γ, VASP relaxed 50 defect structures with PBEsol, and then, with r²SCAN, the best at each charge that the defect held. A relaxation stops, often at its first step in the second functional, once it is predicted to gain under 4 meV more in the first or 8 meV in the second, and that gain is counted. One that runs out of steps may have up to 50 meV left. The size correction (after Kumagai and Oba) uses a static permittivity of 13.9 to 17.0 by axis. Of three sites it is on the one that is lowest at a charge of −2, by 0.32 and 0.45 eV in PBEsol. Its other charges were started only there, and on another site its levels may differ. Of the four sites that Ca has, only three were calculated.", "VASP then ran HSE06 on eight of the defect's structures and on the perfect cell, with the atoms held. Those are the states that were stable in r²SCAN or might become so, and the hybrid hasn't tested any other charge. The valence-band top is the perfect cell's highest level, moved by r²SCAN's step from its k-point to the true top, and the gap of 2.5 eV is HSE06's by our DFT code.", "The study in r²SCAN has these doubts. At a charge of +3, but for the move of the valence-band top to HSE06's, holes are bound hardly more deeply than in the perfect crystal, if at all, and may lie on the host. So that charge isn't counted. The closed shell at a charge of 0 came out unstable beside a stable open one, from whose structure it wasn't started. So a lower form or spin of it may have been missed, and its energy and levels aren't settled. That charge may be the lowest in mid-gap, so the energy there isn't settled. With the Fermi level at the valence-band top, Ge on Ca's site and a distant vacancy of Ge together cost 1.9 eV less, so there this vacancy may turn into such a pair. By this method a hole also traps itself in the perfect crystal, by 0.27 eV, so no more than the rest of its depth binds it to the defect. Whether a charge more positive than +1 is stable isn't known, since that turns on an energy that this method can't give. The hybrid ran only on its structures, so a level beside a charge of +3 and 0 isn't settled here either.", "As the Fermi level rises through the gap, the defect's charge seems to go from +3 to +2, then +1, then −1, then −2. (+3/+2) isn't settled, and came out 0.79 eV above the valence-band top and 1.66 eV below the conduction-band bottom. (+2/+1) lies 0.89 eV above the valence-band top and 1.57 eV below the conduction-band bottom. (+1/−1) isn't settled, and came out 1.07 eV above the valence-band top and 1.39 eV below the conduction-band bottom. It takes more than one electron at once (negative U), and there the charge 0 lies 0.57 eV higher. (−1/−2) lies 1.09 eV above the valence-band top and 1.37 eV below the conduction-band bottom.", "Counting from the valence-band top, the study from r²SCAN's energies, in the same gap, has (+3/+1) at 0.78 eV; (+1/−1) at 1.00 eV; (−1/−2) at 1.16 eV. That study's energy at a charge of −1 isn't plain r²SCAN's, whose self-interaction tends to spread a carrier. The trapped hole's energy is taken from its orbital, as calculated in the same structure without that carrier. Not all of that study's levels are settled.", "At a charge of −2, its 5 nearest N (at first 2.40 to 2.73 Å away) move about 0.2 Å outwards. At a charge of −1, with one unpaired electron and 89% of the atoms' spin on two N, its 5 nearest N (at first 2.40 to 2.73 Å away) move about 0.2 Å outwards. At a charge of +1, with one unpaired electron and 62% of the atoms' spin on two N, one N atom nearby moves 2.2 Å, and then has 1 N at 1.27 Å. At a charge of +2, one N atom nearby moves 2.1 Å, and then has 1 N at 1.24 Å. At a charge of +3, with one unpaired electron and 84% of the atoms' spin on two N, one N atom nearby moves 2.1 Å, and then has 1 N at 1.19 Å.", "At a charge of +3, HSE06 leaves a force of 1.1 eV/Å, net of any in the perfect cell, on an atom, so that state might gain up to some tenths of an eV by relaxing. With self-interaction taken out, the study in r²SCAN traps a hole 1.16 eV from the valence-band top, at a charge of −1. Methods can differ by half an eV or more on such a carrier, even on one structure.", "HSE06 often makes so wide a gap too narrow, by a few tenths of an eV or, in the widest, by over 2 eV, so levels may lie further from one edge or both than is given, and one just inside the true gap may be missed."]}, "run_times": {"this_property": ["Our DFT code, r²SCAN single point (36 atoms, 16 k-points): 25 s on 4 vCPUs (Intel Xeon 6975P-C).", "Our DFT code, HSE06 single point (36 atoms, 16 k-points): 2.5 min on 32 vCPUs (Intel Xeon).", "Our DFT code, r²SCAN single point with band energies (36 atoms, 50 k-points, bands at 4 k-points): 47 s on 4 vCPUs (Intel Xeon 6975P-C).", "Our DFT code, r²SCAN DFPT Γ-point phonons, permittivity and Born charges with their ground state (36 atoms, 36 k-points, further k-points of its own for the field's response): 10 s on one H100 GPU.", "pydefect, finite-size charge corrections, 66 runs: 2 to 5 s each on 4 vCPUs (AMD EPYC), summing to 2.8 min.", "Its runs, timed or not, include those on the perfect crystal, and the semilocal search for the defect's structures."]}}